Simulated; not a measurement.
{"formula": "C24H12Br2O6", "space_group": "P-1", "property": "effective masses", "method": {"name": "r²SCAN+rVV10 without spin–orbit coupling or phonons, as the bare bands' conductivity masses, averaged over each edge's carriers at 300 K", "program": "The DFT code and BoltzTraP2 26.3.1"}, "notes": ["A carrier's mass is the harmonic mean over directions.", "The distance to the next band is the least at one k-point, among the states within 0.1 eV of the edge.", "Coordinates of k are in the reciprocal axes of the conventional cell.", "The remaining notes are on the crystal's structure and ground state.", "In a crystal of molecules, the gap in r²SCAN+rVV10 was typically 35 to 45% narrower than by G₀W₀ in our tests."], "structure": {"cell": {"a": 6.516, "b": 7.275, "c": 11.81, "alpha": 72.85, "beta": 82.45, "gamma": 65.58}, "sites": [["C", "2i", 0.024, 0.0147, 0.1381], ["C", "2i", 0.1705, 0.2005, 0.4114], ["C", "2i", 0.1501, 0.1489, 0.727], ["C", "2i", 0.1714, 0.8333, 0.8382], ["C", "2i", 0.1477, 0.4851, 0.8746], ["C", "2i", 0.2434, 0.6083, 0.8927], ["C", "2i", 0.2879, 0.9413, 0.7489], ["C", "2i", 0.3537, 0.0522, 0.3758], ["C", "2i", 0.3828, 0.3578, 0.3049], ["C", "2i", 0.4252, 0.4714, 0.9752], ["C", "2i", 0.4226, 0.2769, 0.9984], ["C", "2i", 0.4964, 0.1516, 0.3064], ["H", "2i", 0.0227, 0.1976, 0.4636], ["H", "2i", 0.0069, 0.5173, 0.8225], ["H", "2i", 0.1601, 0.0192, 0.0766], ["H", "2i", 0.1603, 0.2884, 0.6673], ["H", "2i", 0.4178, 0.4951, 0.2643], ["H", "2i", 0.4788, 0.8738, 0.9448], ["O", "2i", 0.0387, 0.8225, 0.2044], ["O", "2i", 0.1868, 0.3891, 0.3682], ["O", "2i", 0.2554, 0.2832, 0.9377], ["Br", "2i", 0.3978, 0.7702, 0.4097]], "relaxed_in": "r²SCAN+rVV10", "starting_structure": "a measured one from the Crystallography Open Database"}, "values": {"electron_mass_mₑ": 4.2, "electron_masses_by_direction_mₑ": {"at 26° from [1−11]": 3.7, "at 19° from [011]": 4.0, "at 14° from [11−1]": 5.1}, "electron_density_of_states_mass_mₑ": 4.1, "effective_density_of_conduction_states_at_300_K_per_cm3": 2e+20, "conduction_bottom_at": "zone-boundary point k = (0.5, 0, 0.5)", "distance_to_the_next_conduction_band_eV": 0.04, "hole_mass_mₑ": 5.3, "hole_masses_by_direction_mₑ": {"at 20° from c": 2.4, "at 22° from the normal to the bc plane": 12, "at 14° from b": 17}, "hole_density_of_states_mass_mₑ": 6.4, "effective_density_of_valence_states_at_300_K_per_cm3": 4.1e+20, "valence_top_at": "Γ", "distance_to_the_next_valence_band_eV": 0.04}, "ground_state": {"method": "r²SCAN+rVV10", "program": "dft", "energy_above_hull_meV_per_atom": 394, "magnetic_order": "none"}, "notes_on_the_results": {"on_the_method": {"known_error": "We have no test on crystals of molecules or on bands as narrow as its electrons' and holes', whose masses depend strongly on the functional, and whose real carriers often hop as small polarons."}}, "run_times": {"this_property": ["r²SCAN+rVV10 single point with band energies, 6 runs (44 atoms, 24 k-points): from 8 s (bands at 1 k-point) to 37 s (bands at 320 k-points) on 16 vCPUs (AMD EPYC), summing to 2.2 min.", "BoltzTraP2, band interpolation and Boltzmann transport (44 atoms, 8 bands, 554 irreducible k-points): 7 s on 4 vCPUs (AMD EPYC).", "Together these used 36 vCPU-minutes."]}}